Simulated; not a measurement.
{"series": "Guests making the same hops into vacancies of amorphous Cu₅₀Zr₅₀, in which only the guest changes", "guest": "In", "host": "amorphous Cu₅₀Zr₅₀", "what": "One In atom on a site of Cu or Zr, hopping into a vacancy of that site's element beside it. A real glass needn't diffuse by vacancies, which can close up, above all when it's warm.", "method": "Plane-wave PAW DFT in our DFT code, in neutral cells at the host's own lattice, with a Gaussian smearing of 0.1 eV and no vibrational terms. r²SCAN relaxed the atoms to about 0.025 eV/Å, and ran climbing-image elastic bands to 0.06, at the one k-point (¼, ¼, ¼) and without the program's default test that a top has only one unstable direction. Its energies are single points with a search for lower electronic states, on a shifted 2×2×2 mesh, with a smooth cutoff centred on 510 eV, and are extrapolated to no smearing. PBEsol and RPBE have the same structures, scaled to the host's volume in that functional, with no relaxation or search of their own, so a very low barrier can come out negative. They start from r²SCAN's state, or for a foreign guest from V to Ni afresh, with a moment on it.", "search": "The learned potential PET-MAD-S 1.6 tried 96 random vacancies, each with up to three of its nearest like atoms. 54 stayed open at both ends of a hop with a barrier, and each took its easiest such hop. r²SCAN ran 12 of them for the host's own atom, and these are among those that it confirmed. So they aren't a fair sample of all its sites, and probably favour that atom over a guest. A guest starts from that atom's band. The potential also relaxed three bowed paths for it, and r²SCAN ran the lowest that went another way, if that was about as low. Other neighbours' hops, and the vacancy's way back round the guest, weren't tried.", "definitions": "The substitution energy is that of exchanging a host atom for the guest, with both elements as reservoirs. It and the binding count from any lower state to which the host relaxed once its atom was put back (host_settled_by_eV). A vacancy's formation energy is against its own element too. The binding is positive where the guest makes the vacancy cheaper to form. The barrier is the path's top over its start. The activation over the host's own atom is the guest's barrier, less that atom's on the same hop and less the binding. An element's reference is its crystal, relaxed in each functional: body-centred tetragonal In; face-centred cubic Cu; hexagonal close-packed Zr. A rate is (kT/h) exp(−barrier/kT), with that prefactor assumed, for a guest that is already at the start. It ignores the hop back, and so is no rate of diffusion. Neighbours lie within 0.45 Å of the sum of the two covalent radii. Charges and volumes are Bader's, and are null where the program warned of unstable basins at or beside the guest, and for Be, whose charges proved erratic. Moments are Hirshfeld's, and in a host that is otherwise no magnet a small one on the cell alone may be an artefact. atoms_near lists those within 3.6 Å of the guest, by their x, y and z from it in Å. band is at the one k-point, and gives each image's distance of the guest from its start in Å, and its energy in eV. Of the other bands, an unfinished one was usually stopped as too high, so its top is no saddle, and one to no well ends under 0.05 eV below its top. band's_warnings are the program's own codes. estimated_change_at_a_relaxed_volume_eV comes from the pressures and the bulk modulus, and isn't included in any value.", "lab_check": "This missed its check. In 14 cases in glasses of metals alone, changes between guests in the main method's mean activation over the host's own atom were set against those in measured activation energies of diffusion (Hahn et al., 1987; Dörner and Mehrer, 1991; Sharma et al., 1994; Faupel et al., 2003). They were off by a mean of 0.28 eV, or 99% of their measured size, and 3 of the 6 over 0.3 eV had the right sign. No barrier, binding, substitution energy or vacancy's energy was checked by itself.", "known_errors": "Sites differ, and one guest's barriers in one host scatter by a median 60% of their mean. A missed path leaves a barrier too high. Twice as many bowed paths from another seed moved 48 barriers by a mean of 0.000 eV (0.0% of their mean size). Going from the one k-point to the mesh moved 1309 barriers of voids and vacancies by a mean of 0.05 eV (5% of their mean size), and a 3×3×3 mesh then moved 16 voids' barriers by a mean of 0.02 eV (1% of their mean size). VASP's r²SCAN, on the same structures, differed from 23 barriers by a mean of 0.005 eV (0.5% of their mean size). The test of a top's order left 13 voids' barriers unchanged, 12 of them in metallic glasses. Three more, in trial cells of nitrides, gave no comparison, as the repeat found a lower start. No larger cell was tried.", "the_host": {"cells": "3 periodic cells with no surface, chosen from four or five for a low energy and no strong Bragg peak, though so small a cell can be partly ordered or demixed. Learned potentials quenched them from the melt (NEP89, under 1 GPa, at about 1 and 6 K/ps). The learned PET-MAD-S 1.6 annealed each briefly and kept whichever of 530 or more local disturbances, swaps of unlike atoms among them, lowered it, and r²SCAN relaxed it to about zero stress. Such a glass can still settle further, and a deposited film can be more porous, less pure or crystalline.", "atoms_in_a_cell": {"Cu": 50, "Zr": 50}, "in_r²SCAN_without_spin": {"density_g_cm3": 7.39, "one_cell's_rough_bulk_modulus_GPa": 120, "states_at_the_Fermi_level_per_eV_and_atom": 0.82}}, "over_the_hops": {"on_Cu_sites": {"substitution_energy_eV": {"count": 3, "mean": {"r²SCAN": 0.16, "PBEsol": 0.2, "RPBE": 0.32}, "r²SCAN's_range": [-0.22, 0.37], "r²SCAN's_standard_error": 0.19, "methods'_agreement_beyond_0.05_eV": {"on_each_member's_sign": {"agree": 3, "disagree": 0}, "on_each_pair's_order": {"agree": 2, "disagree": 0, "too_close_to_tell": 1}}}, "binding_to_the_vacancy_eV": {"count": 1, "mean": {"r²SCAN": 0.54, "PBEsol": 0.53, "RPBE": 0.55}, "methods'_agreement_beyond_0.05_eV": {"on_each_member's_sign": {"agree": 1, "disagree": 0}}}, "barrier_eV": null, "activation_over_the_host's_own_atom_eV": null}, "on_Zr_sites": {"substitution_energy_eV": {"count": 1, "mean": {"r²SCAN": -0.34, "PBEsol": -0.29, "RPBE": -0.14}, "methods'_agreement_beyond_0.05_eV": {"on_each_member's_sign": {"agree": 1, "disagree": 0}}}, "binding_to_the_vacancy_eV": {"count": 1, "mean": {"r²SCAN": 0.08, "PBEsol": -0.06, "RPBE": 0.04}, "methods'_agreement_beyond_0.05_eV": {"on_each_member's_sign": {"agree": 0, "disagree": 1}}}, "barrier_eV": {"count": 1, "mean": {"r²SCAN": 0.48, "PBEsol": 0.46, "RPBE": 0.41}, "methods'_agreement_beyond_0.05_eV": {"on_each_member's_sign": {"agree": 1, "disagree": 0}}}, "activation_over_the_host's_own_atom_eV": {"count": 1, "mean": {"r²SCAN": 0.14, "PBEsol": 0.26, "RPBE": 0.09}, "methods'_agreement_beyond_0.05_eV": {"on_each_member's_sign": {"agree": 1, "disagree": 0}}}}}, "hops": [{"hop": 1, "cell": 1, "between_sites_of": "Cu", "no_barrier": "From both sites the guest relaxed to within 1 Å of one place, so it makes no hop between them.", "substitution_energy_eV": {"r²SCAN": 0.37, "PBEsol": 0.42, "RPBE": 0.48}, "binding_to_the_vacancy_eV": {"r²SCAN": 0.54, "PBEsol": 0.53, "RPBE": 0.55}, "barrier_of_the_host's_own_atom_eV": {"r²SCAN": 0.57, "PBEsol": 0.59, "RPBE": 0.5}, "vacancy's_formation_energy_with_no_guest_eV": {"r²SCAN": 0.63, "PBEsol": 0.57, "RPBE": 0.49}, "in_r²SCAN": {"with_no_vacancy": {"distance_from_the_site_Å": 0.2, "neighbours": {"Cu": {"count": 5, "shortest_Å": 2.51, "mean_Å": 2.78}, "Zr": {"count": 6, "shortest_Å": 2.89, "mean_Å": 2.95}}, "charge_e": -0.65, "volume_Å³": 21.6, "moment_μB": 0.0}, "at_the_start": {"neighbours": {"Cu": {"count": 4, "shortest_Å": 2.77, "mean_Å": 2.87}, "Zr": {"count": 7, "shortest_Å": 2.88, "mean_Å": 3.09}}, "charge_e": -0.67, "volume_Å³": 23.8, "moment_μB": 0.0, "atoms_near": "Cu -0.09 1.28 -2.46; Cu -2.20 0.75 1.64; Zr 2.23 -1.81 0.28; Cu 2.20 0.74 1.74; Zr -2.44 1.06 -1.19; Zr 1.72 2.32 -0.59; Cu -0.83 -2.42 -1.48; Zr 0.05 -1.16 2.82; Zr -2.27 -1.88 0.81; Zr -0.06 2.12 2.41; Cu -1.35 3.06 0.27; Zr 2.25 -0.25 -2.77"}}}, {"hop": 2, "cell": 1, "between_sites_of": "Zr", "barrier_eV": {"r²SCAN": 0.48, "PBEsol": 0.46, "RPBE": 0.41}, "end_over_start_eV": {"r²SCAN": 0.13, "PBEsol": 0.09, "RPBE": 0.13}, "substitution_energy_eV": {"r²SCAN": -0.34, "PBEsol": -0.29, "RPBE": -0.14}, "binding_to_the_vacancy_eV": {"r²SCAN": 0.08, "PBEsol": -0.06, "RPBE": 0.04}, "activation_over_the_host's_own_atom_eV": {"r²SCAN": 0.14, "PBEsol": 0.26, "RPBE": 0.09}, "barrier_of_the_host's_own_atom_eV": {"r²SCAN": 0.26, "PBEsol": 0.25, "RPBE": 0.29}, "vacancy's_formation_energy_with_no_guest_eV": {"r²SCAN": 2.32, "PBEsol": 2.31, "RPBE": 2.01}, "log10_of_the_hop's_rate_per_s": {"100 °C": {"r²SCAN": 6.4, "PBEsol": 6.7, "RPBE": 7.3, "spread": 0.9}, "400 °C": {"r²SCAN": 9.5, "PBEsol": 9.7, "RPBE": 10.1, "spread": 0.6}}, "in_r²SCAN": {"with_no_vacancy": {"distance_from_the_site_Å": 0.1, "neighbours": {"Cu": {"count": 6, "shortest_Å": 2.71, "mean_Å": 2.83}, "Zr": {"count": 7, "shortest_Å": 3.05, "mean_Å": 3.21}}, "charge_e": -0.31, "volume_Å³": 21.6, "moment_μB": 0.0}, "at_the_start": {"neighbours": {"Cu": {"count": 6, "shortest_Å": 2.71, "mean_Å": 2.85}, "Zr": {"count": 6, "shortest_Å": 3.09, "mean_Å": 3.2}}, "charge_e": -0.27, "volume_Å³": 23.5, "moment_μB": 0.0, "cell's_moment_μB": 0.6}, "at_the_top": {"neighbours": {"Cu": {"count": 4, "shortest_Å": 2.6, "mean_Å": 2.72}, "Zr": {"count": 3, "shortest_Å": 2.99, "mean_Å": 3.07}}, "charge_e": -0.11, "volume_Å³": 24.5, "moment_μB": 0.0, "cell's_moment_μB": 0.7, "atoms_near": "Cu 1.03 2.09 -1.15; Cu -0.60 -1.98 1.66; Cu -1.11 2.45 0.25; Cu 0.17 -1.25 -2.64; Zr 1.24 -2.69 -0.46; Zr -2.30 0.53 1.91; Zr 2.84 -0.03 -1.42; Cu -0.20 2.06 2.71; Cu -2.02 -0.03 -2.86; Cu 0.90 0.88 -3.32"}, "moving_most_across_the_top": "the guest", "at_the_end": {"neighbours": {"Cu": {"count": 6, "shortest_Å": 2.67, "mean_Å": 2.82}, "Zr": {"count": 6, "shortest_Å": 3.07, "mean_Å": 3.3}}, "charge_e": -0.09, "volume_Å³": 22.6, "moment_μB": 0.0, "cell's_moment_μB": 1.0}, "jump_Å": 2.67, "neighbours_left_behind": 7, "other_atoms_that_moved_over_1_Å": [], "band": [[0.0, 0.0], [0.2, 0.05], [0.8, 0.31], [1.5, 0.47], [2.1, 0.35], [2.4, 0.24], [2.7, 0.2]], "moved_with_spin": false, "rise_in_the_cell's_pressure_from_start_to_top_GPa": 0.06, "estimated_change_at_a_relaxed_volume_eV": {"barrier": 0.0}}}, {"hop": 3, "cell": 2, "between_sites_of": "Cu", "no_barrier": "Beside this guest, a host atom (Zr) moved into the vacancy, so the guest doesn't make this hop.", "no_binding": "The vacancy didn't stay open beside this guest.", "substitution_energy_eV": {"r²SCAN": -0.22, "PBEsol": -0.29, "RPBE": -0.08}, "barrier_of_the_host's_own_atom_eV": {"PBEsol": 1.83}, "vacancy's_formation_energy_with_no_guest_eV": {"PBEsol": 1.41, "RPBE": 1.33}, "in_r²SCAN": {"with_no_vacancy": {"distance_from_the_site_Å": 0.2, "neighbours": {"Cu": {"count": 3, "shortest_Å": 2.61, "mean_Å": 2.83}, "Zr": {"count": 9, "shortest_Å": 2.86, "mean_Å": 3.04}}, "charge_e": null, "moment_μB": 0.0, "cell's_moment_μB": 0.5}, "at_the_start": {"neighbours": {"Cu": {"count": 2, "shortest_Å": 2.53, "mean_Å": 2.69}, "Zr": {"count": 9, "shortest_Å": 2.91, "mean_Å": 3.05}}, "charge_e": -1.28, "volume_Å³": 25.6, "moment_μB": 0.0, "atoms_near": "Cu -2.13 1.24 -0.61; Cu 0.14 2.54 -1.29; Zr 2.27 -1.38 1.17; Zr -2.06 -1.89 -0.98; Zr 0.91 -2.08 -1.93; Zr -0.06 0.51 2.95; Zr 1.62 2.34 0.99; Zr 2.55 0.54 -1.54; Zr -0.60 0.57 -3.06; Zr -2.69 -0.33 1.67; Zr -0.56 -2.55 1.89"}}}, {"hop": 4, "cell": 3, "between_sites_of": "Cu", "no_barrier": "From both sites the guest relaxed to within 1 Å of one place, so it makes no hop between them.", "no_binding": "The guest's places with and without the vacancy are 2.0 Å apart, so the difference between two sites would count as binding.", "doubts": ["At the start, the guest lies over 1 Å from its place in the hop of the host's own atom."], "substitution_energy_eV": {"r²SCAN": 0.34, "PBEsol": 0.46, "RPBE": 0.55}, "barrier_of_the_host's_own_atom_eV": {"r²SCAN": 0.12, "PBEsol": 0.07, "RPBE": 0.08}, "in_r²SCAN": {"with_no_vacancy": {"distance_from_the_site_Å": 0.2, "neighbours": {"Cu": {"count": 3, "shortest_Å": 2.53, "mean_Å": 2.61}, "Zr": {"count": 7, "shortest_Å": 2.81, "mean_Å": 2.95}}, "charge_e": -1.11, "volume_Å³": 23.3, "moment_μB": 0.0, "cell's_moment_μB": 1.6}, "at_the_start": {"neighbours": {"Cu": {"count": 4, "shortest_Å": 2.68, "mean_Å": 2.78}, "Zr": {"count": 7, "shortest_Å": 2.97, "mean_Å": 3.04}}, "charge_e": null, "moment_μB": 0.0, "cell's_moment_μB": 1.2}}}], "run_times": ["r²SCAN relaxations and elastic bands in our DFT code, for a hop into a vacancy, 6 runs (99 atoms): 16 to 45 s each on one H100.", "searches for lower electronic states, and single points in r²SCAN, PBEsol and RPBE, in our DFT code, 6 runs (99 to 100 atoms): 63 to 304 s each on one H200.", "a search for paths on the learned potential PET-MAD-S 1.6, 4 runs (99 atoms): 40 to 739 s each on 4 vCPUs (AMD EPYC, Intel Xeon).", "searches for lower electronic states, and single points in r²SCAN, PBEsol and RPBE, in our DFT code, 9 runs (99 to 100 atoms): 46 to 237 s each on one H100.", "r²SCAN relaxations in our DFT code, of a guest on the host's site, 4 runs (100 atoms): 145 to 615 s each on 8 vCPUs (AMD EPYC 9755).", "r²SCAN relaxations and elastic bands in our DFT code, for a hop into a vacancy, 2 runs (99 atoms): 30 to 34 s each on one H200.", "r²SCAN relaxation of an element's crystal in our DFT code, 3 runs (1 to 2 atoms): 9 to 19 s each on 8 vCPUs (AMD EPYC).", "PBEsol relaxation of an element's crystal in our DFT code, 3 runs (1 to 2 atoms): 7 to 16 s each on 8 vCPUs (AMD EPYC).", "RPBE relaxation of an element's crystal in our DFT code, 3 runs (1 to 2 atoms): 8 to 20 s each on 8 vCPUs (AMD EPYC)."]}